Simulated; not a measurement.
{"material": "monolayer α-In₂Se₃ (tetrahedral In down) on Ru(11-20)", "family": "contacts to monolayer semiconductors", "design": {"channel": "tetra-down-In2Se3", "contact": "Ru", "face": "(11-20)"}, "system": "monolayer α-In₂Se₃ (tetrahedral In down) on Ru(11-20)", "channel": "α-In₂Se₃ (tetrahedral In down)", "contact": "Ru", "contact_structure": "hcp", "contact_face": "(11-20)", "method": "One unstrained sheet on a slab of the contact, relaxed in r²SCAN+rVV10 by our DFT code, with 0.1 eV of Gaussian smearing, from a structure that the learned potential PET-MAD had chosen and relaxed. The free sheet's HSE06 band edges, with spin–orbit shifts from r²SCAN in VASP, are placed by the electrostatic potential at the sheet's innermost atoms. The values are the cells' weighted mean.", "check_against_measurements": {"summary": "Against published spectra of 18 monolayers on clean conductors (such as those of Bruix et al.), hole barriers were 0.20 eV off (root mean square, and 0.64 at worst), and the change from one channel to another 0.13 eV off, while three monolayer transistors' electron barriers (Xing et al. and Liu et al.) were 0.16 to 0.63 eV under the calculated ones. The change from one contact to another is much less sure: in those spectra it was 0.23 eV off, no better than predicting no change (0.20), and in devices, mostly of thicker flakes that were calculated as one sheet, it was 0.34 eV off against 0.42, a gain that rests on one laboratory's series, with only 5 of 14 large calculated changes measured at half their size or more. One more measured contact gave no result, as its relaxation didn't settle. A later comparison, with one spectrum each of MoSSe, WSSe, PtTe₂, phosphorene, arsenene and PbI₂ (such as that of Sakano et al.), was worse: their hole barriers were 0.38 eV off (0.73 for phosphorene), and a change of channel 0.41 eV, against 0.73 for predicting none. Beyond those, only the dichalcogenides of Mo and W, PtSe₂, InSe and GaSe were compared. The other properties, the metallic compounds and most of the other contacts weren't.", "properties": {"electron barrier": {"bar": "missed, with an error of 0.23 eV in a change of contact in spectra, against 0.20 for predicting no change, though it met the bar in devices and, over all the spectra, for a change of channel", "least_change_taken_as_resolved": "0.45 eV"}, "hole barrier": {"bar": "missed, with an error of 0.23 eV in a change of contact in spectra, against 0.20 for predicting no change, though it met the bar in devices and, over all the spectra, for a change of channel", "least_change_taken_as_resolved": "0.45 eV"}}, "failed": {"a barrier's change between two contacts, against spectra": "an error in a change of 0.23 eV, against a bar of 0.40 and 0.20 for predicting no change, though it beat that against devices"}}, "limits": "This is an ideal, clean and static contact to an undoped sheet, unlike a metal that is evaporated straight onto one. The free sheet's edges are moved rigidly, which leaves out the contact's screening of the gap and the mixing of their states. Barriers read from transistors can be far lower. Only pure Fe, Co and Ni have spin, and no charge density wave is looked for, though a contact's free top layer can relax into one. The sheet can shift one thin slab's work function by up to about 0.3 eV.", "notes": ["its edges are moved with the potential at its middle, so once carriers enter a band that lies on one side, the barriers can be off by about 0.3 eV"], "caution": "Some of these results are doubtful; see the notes after them.", "definitions": "The electron barrier is the sheet's conduction edge less the Fermi level, and the hole barrier the Fermi level less its valence edge. The spacing is between the two facing planes of atoms. The work of separation parts the two without letting either relax.", "free_sheet": {"structure": "α", "lattice_A": [4.028, 4.028], "ionisation_energy_eV": 5.498, "electron_affinity_eV": 3.96}, "values": {"electron_barrier_eV": 0.21, "hole_barrier_eV": 1.328, "work_function_of_slab_underside_eV": 4.453, "vacuum_level_change_on_adding_sheet_eV": 0.636, "rigid_work_of_separation_J_per_m2": 4.807, "spacing_between_outer_planes_A": 1.418}, "cells": [{"contact_thickness": "6 planes", "contact_strains": [0.0427, 0.0177], "area_A2": 168.6, "weight": 0.5, "values": {"electron_barrier_eV": 0.242, "hole_barrier_eV": 1.295, "work_function_of_slab_underside_eV": 4.486, "vacuum_level_change_on_adding_sheet_eV": 0.626, "rigid_work_of_separation_J_per_m2": 5.201, "spacing_between_outer_planes_A": 1.333}, "largest_force_eV_per_A": 0.044, "structure_from_learned_potential": {"cell_A": [[-2.014, 10.465, 0.0], [-16.111, 0.0, 0.0], [0.0, 0.0, 29.951]], "symbols": ["Se", "In", "Se", "In", "Se", "Se", "In", "Se", "In", "Se", "Se", "In", "Se", "In", "Se", "Se", "In", "Se", "In", "Se", "Se", "In", "Se", "In", "Se", "Se", "In", "Se", "In", "Se", "Se", "In", "Se", "In", "Se", "Se", "In", "Se", "In", "Se", "Se", "In", "Se", "In", "Se", "Se", "In", "Se", "In", "Se", "Se", "In", "Se", "In", "Se", "Se", "In", "Se", "In", "Se", "Ru", "Ru", "Ru", "Ru", "Ru", "Ru", "Ru", "Ru", "Ru", "Ru", "Ru", "Ru", "Ru", "Ru", "Ru", "Ru", "Ru", "Ru", "Ru", "Ru", "Ru", "Ru", "Ru", "Ru", "Ru", "Ru", "Ru", "Ru", "Ru", "Ru", "Ru", "Ru", "Ru", "Ru", "Ru", "Ru", "Ru", "Ru", "Ru", "Ru", "Ru", "Ru", "Ru", "Ru", "Ru", "Ru", "Ru", "Ru", "Ru", "Ru", "Ru", "Ru", "Ru", "Ru", "Ru", "Ru", "Ru", "Ru", "Ru", "Ru", "Ru", "Ru", "Ru", "Ru", "Ru", "Ru", "Ru", "Ru", "Ru", "Ru", "Ru", "Ru", "Ru", "Ru", "Ru", "Ru", "Ru", "Ru", "Ru", "Ru", "Ru", "Ru", "Ru", "Ru", "Ru", "Ru", "Ru", "Ru", "Ru", "Ru", "Ru", "Ru", "Ru", "Ru", "Ru", "Ru"], "positions_A": [[-23.002, 5.901, 14.636], [-23.828, 8.814, 15.822], [-23.135, 9.014, 18.3], [-20.917, 7.904, 21.401], [-23.263, 6.89, 22.041], [-25.753, 10.894, 15.393], [-24.983, 13.244, 16.509], [-24.945, 12.916, 19.082], [-22.993, 11.569, 21.171], [-25.16, 10.243, 21.661], [-27.181, 13.785, 15.009], [-29.544, 16.215, 17.465], [-27.336, 16.133, 18.883], [-24.963, 14.863, 21.098], [-27.131, 13.632, 22.033], [-19.889, 6.828, 14.531], [-20.784, 8.014, 17.619], [-19.285, 9.033, 19.564], [-17.2, 8.092, 21.42], [-19.017, 6.914, 22.951], [-22.604, 11.005, 14.687], [-19.778, 11.86, 17.183], [-21.074, 12.533, 19.383], [-19.337, 11.455, 21.147], [-21.178, 10.286, 22.633], [-22.509, 13.939, 15.605], [-21.741, 15.886, 17.224], [-22.865, 15.952, 19.688], [-21.045, 15.108, 21.507], [-23.109, 13.742, 22.648], [-16.533, 6.369, 15.626], [-16.639, 8.893, 14.854], [-15.775, 9.982, 17.612], [-12.954, 7.992, 20.774], [-14.896, 7.209, 22.529], [-19.527, 9.861, 15.498], [-16.248, 11.835, 15.615], [-17.436, 12.982, 17.959], [-14.976, 11.573, 19.772], [-16.853, 10.692, 21.638], [-19.258, 13.42, 14.686], [-19.085, 14.997, 17.546], [-19.01, 16.305, 19.849], [-17.24, 15.276, 21.519], [-19.071, 13.73, 22.638], [-10.502, 6.994, 14.64], [-11.658, 9.086, 16.288], [-10.861, 9.268, 18.701], [-8.941, 7.936, 20.291], [-10.926, 6.985, 22.029], [-13.296, 11.017, 14.582], [-13.581, 13.821, 16.036], [-12.989, 12.833, 18.5], [-10.969, 11.591, 20.16], [-13.146, 10.496, 21.424], [-15.96, 15.167, 14.57], [-16.269, 18.428, 16.542], [-15.674, 16.87, 18.756], [-12.803, 15.098, 20.845], [-15.079, 13.855, 21.443], [-5.65, 7.82, 13.428], [-2.896, 3.915, 13.437], [0.03, 0.1, 13.525], [-11.7, 8.994, 13.539], [-9.044, 5.166, 13.481], [-6.363, 1.302, 13.421], [-15.21, 6.527, 13.491], [-12.547, 2.525, 13.625], [-4.621, 10.435, 13.416], [-1.74, 6.611, 13.404], [-15.202, 2.728, 13.476], [-9.027, 1.318, 13.537], [-8.31, 7.757, 13.479], [-5.577, 3.942, 13.476], [-14.359, 9.094, 13.432], [-11.756, 5.179, 13.433], [-6.975, 9.807, 12.222], [-4.152, 5.904, 12.228], [-1.405, 2.021, 12.215], [-11.211, 0.713, 12.111], [-10.464, 7.19, 12.084], [-7.706, 3.262, 12.154], [-16.746, 8.587, 12.115], [-13.996, 4.628, 12.081], [-4.072, 1.937, 12.186], [-3.295, 8.487, 12.184], [-16.666, 4.587, 12.18], [-10.369, 3.265, 12.18], [-9.605, 9.783, 12.164], [-6.843, 5.825, 12.114], [-13.869, 0.651, 12.18], [-13.082, 7.187, 12.163], [-6.294, 1.308, 10.846], [-5.538, 7.848, 10.846], [-2.769, 3.924, 10.846], [-12.587, 2.616, 10.846], [-11.832, 9.156, 10.846], [-9.063, 5.232, 10.846], [-18.125, 10.465, 10.846], [-15.356, 6.54, 10.846], [-5.454, 3.924, 10.846], [-4.699, 10.465, 10.846], [-1.93, 6.54, 10.846], [-11.748, 5.232, 10.846], [-8.979, 1.308, 10.846], [-8.224, 7.848, 10.846], [-15.272, 2.616, 10.846], [-14.517, 9.156, 10.846], [-7.678, 3.27, 9.518], [-6.923, 9.811, 9.518], [-4.154, 5.886, 9.518], [-13.972, 4.578, 9.518], [-11.202, 0.654, 9.518], [-10.447, 7.194, 9.518], [-1.385, 1.962, 9.518], [-16.741, 8.502, 9.518], [-6.839, 5.886, 9.518], [-4.07, 1.962, 9.518], [-3.315, 8.502, 9.518], [-13.132, 7.194, 9.518], [-10.363, 3.27, 9.518], [-9.608, 9.811, 9.518], [-16.657, 4.578, 9.518], [-13.888, 0.654, 9.518], [-9.063, 5.232, 8.162], [-6.294, 1.308, 8.162], [-5.538, 7.848, 8.162], [-15.356, 6.54, 8.162], [-12.587, 2.616, 8.162], [-11.832, 9.156, 8.162], [-2.769, 3.924, 8.162], [-18.125, 10.465, 8.162], [-8.224, 7.848, 8.162], [-5.454, 3.924, 8.162], [-4.699, 10.465, 8.162], [-14.517, 9.156, 8.162], [-11.748, 5.232, 8.162], [-8.979, 1.308, 8.162], [-1.93, 6.54, 8.162], [-15.272, 2.616, 8.162], [-10.447, 7.194, 7.0], [-7.678, 3.27, 7.0], [-6.923, 9.811, 7.0], [-16.741, 8.502, 7.0], [-13.972, 4.578, 7.0], [-11.202, 0.654, 7.0], [-4.154, 5.886, 7.0], [-1.385, 1.962, 7.0], [-9.608, 9.811, 7.0], [-6.839, 5.886, 7.0], [-4.07, 1.962, 7.0], [-13.888, 0.654, 7.0], [-13.132, 7.194, 7.0], [-10.363, 3.27, 7.0], [-3.315, 8.502, 7.0], [-16.657, 4.578, 7.0]]}, "structure_after_dft": {"cell_A": [[-2.014, 10.465, 0.0], [-16.111, 0.0, 0.0], [0.0, 0.0, 29.951]], "symbols": ["Se", "In", "Se", "In", "Se", "Se", "In", "Se", "In", "Se", "Se", "In", "Se", "In", "Se", "Se", "In", "Se", "In", "Se", "Se", "In", "Se", "In", "Se", "Se", "In", "Se", "In", "Se", "Se", "In", "Se", "In", "Se", "Se", "In", "Se", "In", "Se", "Se", "In", "Se", "In", "Se", "Se", "In", "Se", "In", "Se", "Se", "In", "Se", "In", "Se", "Se", "In", "Se", "In", "Se", "Ru", "Ru", "Ru", "Ru", "Ru", "Ru", "Ru", "Ru", "Ru", "Ru", "Ru", "Ru", "Ru", "Ru", "Ru", "Ru", "Ru", "Ru", "Ru", "Ru", "Ru", "Ru", "Ru", "Ru", "Ru", "Ru", "Ru", "Ru", "Ru", "Ru", "Ru", "Ru", "Ru", "Ru", "Ru", "Ru", "Ru", "Ru", "Ru", "Ru", "Ru", "Ru", "Ru", "Ru", "Ru", "Ru", "Ru", "Ru", "Ru", "Ru", "Ru", "Ru", "Ru", "Ru", "Ru", "Ru", "Ru", "Ru", "Ru", "Ru", "Ru", "Ru", "Ru", "Ru", "Ru", "Ru", "Ru", "Ru", "Ru", "Ru", "Ru", "Ru", "Ru", "Ru", "Ru", "Ru", "Ru", "Ru", "Ru", "Ru", "Ru", "Ru", "Ru", "Ru", "Ru", "Ru", "Ru", "Ru", "Ru", "Ru", "Ru", "Ru", "Ru", "Ru", "Ru", "Ru"], "positions_A": [[-23.122, 5.674, 14.669], [-24.119, 7.806, 17.191], [-22.692, 8.743, 19.583], [-20.718, 7.626, 21.255], [-22.728, 6.29, 22.571], [-25.714, 11.791, 15.595], [-25.247, 13.964, 17.139], [-24.553, 12.383, 19.28], [-22.642, 11.045, 21.234], [-24.916, 10.101, 22.374], [-28.216, 13.858, 14.631], [-29.355, 15.887, 16.892], [-27.035, 15.657, 18.391], [-24.529, 14.399, 21.205], [-26.907, 13.372, 22.011], [-20.055, 5.943, 14.647], [-20.956, 7.344, 17.473], [-18.871, 8.422, 19.069], [-16.863, 7.716, 20.89], [-18.577, 6.677, 22.602], [-23.142, 9.596, 14.677], [-19.218, 10.703, 17.812], [-20.702, 12.103, 19.508], [-18.922, 11.288, 21.364], [-20.673, 9.898, 22.708], [-22.316, 12.602, 14.683], [-22.399, 14.39, 17.179], [-22.713, 15.716, 19.616], [-20.649, 14.805, 21.304], [-22.541, 13.37, 22.605], [-16.755, 6.105, 15.658], [-16.786, 8.638, 14.91], [-15.388, 9.684, 17.26], [-12.41, 7.794, 20.095], [-14.452, 6.827, 21.733], [-19.629, 9.517, 15.465], [-16.312, 11.564, 15.458], [-17.48, 12.664, 17.759], [-14.514, 10.969, 19.478], [-16.492, 10.312, 21.349], [-19.212, 12.948, 14.607], [-19.508, 14.352, 17.166], [-18.888, 15.785, 19.373], [-16.905, 14.882, 20.851], [-18.481, 13.608, 22.527], [-10.368, 7.157, 14.739], [-11.285, 9.84, 16.443], [-10.251, 8.865, 18.692], [-8.374, 7.752, 21.31], [-10.704, 6.534, 21.705], [-13.322, 10.973, 14.552], [-14.201, 13.282, 16.67], [-12.315, 11.853, 18.005], [-10.455, 11.107, 20.448], [-12.797, 10.084, 21.313], [-15.98, 15.076, 14.639], [-15.656, 18.266, 15.582], [-15.419, 17.05, 17.95], [-12.327, 14.719, 20.468], [-14.727, 13.703, 19.927], [-5.532, 7.746, 13.537], [-2.767, 3.891, 13.483], [-0.067, 0.044, 13.624], [-11.726, 9.008, 13.789], [-9.073, 5.243, 13.461], [-6.266, 1.278, 13.54], [-15.282, 6.47, 13.608], [-12.5, 2.551, 13.655], [-4.815, 10.399, 13.56], [-1.873, 6.476, 13.508], [-15.148, 2.698, 13.448], [-8.998, 1.332, 13.534], [-8.248, 7.819, 13.484], [-5.465, 4.01, 13.521], [-14.494, 9.138, 13.448], [-11.746, 5.283, 13.546], [-6.982, 9.807, 12.173], [-4.146, 5.94, 12.158], [-1.395, 1.961, 12.21], [-11.204, 0.671, 12.146], [-10.482, 7.229, 12.154], [-7.668, 3.281, 12.224], [-16.779, 8.552, 12.174], [-13.964, 4.652, 12.141], [-4.069, 1.907, 12.184], [-3.313, 8.48, 12.222], [-16.636, 4.557, 12.194], [-10.33, 3.239, 12.17], [-9.618, 9.788, 12.232], [-6.822, 5.844, 12.159], [-13.884, 0.633, 12.232], [-13.116, 7.198, 12.239], [-6.294, 1.308, 10.904], [-5.538, 7.848, 10.904], [-2.769, 3.924, 10.904], [-12.587, 2.616, 10.904], [-11.832, 9.156, 10.904], [-9.063, 5.232, 10.904], [-18.125, 10.465, 10.904], [-15.356, 6.54, 10.904], [-5.454, 3.924, 10.904], [-4.699, 10.465, 10.904], [-1.93, 6.54, 10.904], [-11.748, 5.232, 10.904], [-8.979, 1.308, 10.904], [-8.224, 7.848, 10.904], [-15.272, 2.616, 10.904], [-14.517, 9.156, 10.904], [-7.678, 3.27, 9.572], [-6.923, 9.811, 9.572], [-4.154, 5.886, 9.572], [-13.972, 4.578, 9.572], [-11.202, 0.654, 9.572], [-10.447, 7.194, 9.572], [-1.385, 1.962, 9.572], [-16.741, 8.502, 9.572], [-6.839, 5.886, 9.572], [-4.07, 1.962, 9.572], [-3.315, 8.502, 9.572], [-13.132, 7.194, 9.572], [-10.363, 3.27, 9.572], [-9.608, 9.811, 9.572], [-16.657, 4.578, 9.572], [-13.888, 0.654, 9.572], [-9.063, 5.232, 8.234], [-6.294, 1.308, 8.234], [-5.538, 7.848, 8.234], [-15.356, 6.54, 8.234], [-12.587, 2.616, 8.234], [-11.832, 9.156, 8.234], [-2.769, 3.924, 8.234], [-18.125, 10.465, 8.234], [-8.224, 7.848, 8.234], [-5.454, 3.924, 8.234], [-4.699, 10.465, 8.234], [-14.517, 9.156, 8.234], [-11.748, 5.232, 8.234], [-8.979, 1.308, 8.234], [-1.93, 6.54, 8.234], [-15.272, 2.616, 8.234], [-10.447, 7.194, 7.036], [-7.678, 3.27, 7.036], [-6.923, 9.811, 7.036], [-16.741, 8.502, 7.036], [-13.972, 4.578, 7.036], [-11.202, 0.654, 7.036], [-4.154, 5.886, 7.036], [-1.385, 1.962, 7.036], [-9.608, 9.811, 7.036], [-6.839, 5.886, 7.036], [-4.07, 1.962, 7.036], [-13.888, 0.654, 7.036], [-13.132, 7.194, 7.036], [-10.363, 3.27, 7.036], [-3.315, 8.502, 7.036], [-16.657, 4.578, 7.036]]}}, {"contact_thickness": "7 planes", "contact_strains": [0.0427, 0.0177], "area_A2": 168.6, "weight": 0.5, "values": {"electron_barrier_eV": 0.177, "hole_barrier_eV": 1.36, "work_function_of_slab_underside_eV": 4.421, "vacuum_level_change_on_adding_sheet_eV": 0.647, "rigid_work_of_separation_J_per_m2": 4.414, "spacing_between_outer_planes_A": 1.503}, "largest_force_eV_per_A": 0.099, "structure_from_learned_potential": {"cell_A": [[-2.014, 10.465, 0.0], [-16.111, 0.0, 0.0], [0.0, 0.0, 31.013]], "symbols": ["Se", "In", "Se", "In", "Se", "Se", "In", "Se", "In", "Se", "Se", "In", "Se", "In", "Se", "Se", "In", "Se", "In", "Se", "Se", "In", "Se", "In", "Se", "Se", "In", "Se", "In", "Se", "Se", "In", "Se", "In", "Se", "Se", "In", "Se", "In", "Se", "Se", "In", "Se", "In", "Se", "Se", "In", "Se", "In", "Se", "Se", "In", "Se", "In", "Se", "Se", "In", "Se", "In", "Se", "Ru", "Ru", "Ru", "Ru", "Ru", "Ru", "Ru", "Ru", "Ru", "Ru", "Ru", "Ru", "Ru", "Ru", "Ru", "Ru", "Ru", "Ru", "Ru", "Ru", "Ru", "Ru", "Ru", "Ru", "Ru", "Ru", "Ru", "Ru", "Ru", "Ru", "Ru", "Ru", "Ru", "Ru", "Ru", "Ru", "Ru", "Ru", "Ru", "Ru", "Ru", "Ru", "Ru", "Ru", "Ru", "Ru", "Ru", "Ru", "Ru", "Ru", "Ru", "Ru", "Ru", "Ru", "Ru", "Ru", "Ru", "Ru", "Ru", "Ru", "Ru", "Ru", "Ru", "Ru", "Ru", "Ru", "Ru", "Ru", "Ru", "Ru", "Ru", "Ru", "Ru", "Ru", "Ru", "Ru", "Ru", "Ru", "Ru", "Ru", "Ru", "Ru", "Ru", "Ru", "Ru", "Ru", "Ru", "Ru", "Ru", "Ru", "Ru", "Ru", "Ru", "Ru", "Ru", "Ru", "Ru", "Ru", "Ru", "Ru", "Ru", "Ru", "Ru", "Ru", "Ru", "Ru", "Ru", "Ru", "Ru", "Ru", "Ru", "Ru"], "positions_A": [[-13.098, 8.389, 16.739], [-12.454, 10.478, 18.243], [-13.328, 10.828, 20.678], [-11.536, 9.643, 22.43], [-13.563, 8.394, 23.745], [-14.144, 12.197, 17.096], [-13.366, 14.226, 18.611], [-15.569, 14.998, 19.822], [-13.363, 13.0, 22.443], [-15.773, 12.119, 22.994], [-15.77, 14.93, 15.926], [-16.806, 16.88, 18.12], [-17.487, 18.194, 20.405], [-15.649, 16.722, 22.07], [-17.722, 15.342, 22.964], [-9.701, 9.429, 15.84], [-8.757, 10.679, 18.372], [-9.356, 10.936, 21.052], [-7.691, 9.769, 22.787], [-9.597, 8.442, 23.977], [-10.74, 12.324, 17.308], [-9.672, 14.724, 18.86], [-11.664, 14.329, 20.535], [-9.479, 12.96, 22.814], [-11.554, 11.917, 24.014], [-12.499, 16.062, 16.846], [-12.017, 18.338, 18.474], [-13.396, 17.92, 20.728], [-11.79, 16.672, 22.478], [-13.759, 15.374, 23.58], [-4.464, 9.015, 16.821], [-3.891, 12.253, 18.741], [-5.58, 11.001, 20.3], [-3.669, 9.7, 21.942], [-5.594, 8.268, 23.059], [-6.715, 11.037, 16.349], [-6.194, 13.576, 17.167], [-7.261, 14.189, 19.578], [-5.471, 12.911, 22.181], [-7.24, 12.085, 23.996], [-9.273, 15.115, 16.234], [-9.008, 17.916, 17.022], [-9.458, 17.429, 19.561], [-7.375, 16.595, 21.237], [-9.383, 15.566, 22.888], [-0.528, 8.656, 15.934], [-0.595, 11.594, 16.97], [-1.523, 11.218, 19.438], [0.623, 9.578, 22.416], [-1.64, 8.547, 23.344], [-3.478, 12.334, 15.907], [-2.711, 15.169, 16.541], [-3.14, 14.768, 19.267], [-1.354, 13.346, 21.156], [-3.139, 12.08, 22.948], [-6.25, 16.342, 15.863], [-4.457, 17.819, 17.61], [-5.306, 18.072, 20.096], [-3.419, 16.879, 21.76], [-5.518, 15.452, 22.764], [-5.454, 7.832, 14.806], [-2.731, 3.849, 14.885], [0.059, -0.028, 14.83], [-11.859, 9.16, 14.755], [-9.094, 5.218, 14.81], [-6.373, 1.281, 14.794], [-15.312, 6.451, 14.878], [-12.58, 2.558, 14.782], [-4.786, 10.475, 14.862], [-1.925, 6.553, 14.882], [-15.342, 2.689, 14.892], [-8.974, 1.344, 14.818], [-8.239, 7.867, 14.705], [-5.442, 3.94, 14.814], [-14.482, 9.148, 14.807], [-11.723, 5.252, 14.736], [-6.948, 9.846, 13.494], [-4.153, 5.929, 13.432], [-1.421, 1.985, 13.438], [-11.2, 0.655, 13.527], [-10.484, 7.198, 13.487], [-7.698, 3.304, 13.502], [-16.752, 8.519, 13.459], [-14.002, 4.586, 13.457], [-4.093, 1.952, 13.51], [-3.281, 8.51, 13.5], [-16.661, 4.595, 13.502], [-10.356, 3.232, 13.544], [-9.606, 9.797, 13.431], [-6.83, 5.87, 13.49], [-13.852, 0.644, 13.52], [-13.119, 7.187, 13.5], [-6.294, 1.308, 12.196], [-5.538, 7.848, 12.196], [-2.769, 3.924, 12.196], [-12.587, 2.616, 12.196], [-11.832, 9.156, 12.196], [-9.063, 5.232, 12.196], [-18.125, 10.465, 12.196], [-15.356, 6.54, 12.196], [-5.454, 3.924, 12.196], [-4.699, 10.465, 12.196], [-1.93, 6.54, 12.196], [-11.748, 5.232, 12.196], [-8.979, 1.308, 12.196], [-8.224, 7.848, 12.196], [-15.272, 2.616, 12.196], [-14.517, 9.156, 12.196], [-7.678, 3.27, 10.854], [-6.923, 9.811, 10.854], [-4.154, 5.886, 10.854], [-13.972, 4.578, 10.854], [-11.202, 0.654, 10.854], [-10.447, 7.194, 10.854], [-1.385, 1.962, 10.854], [-16.741, 8.502, 10.854], [-6.839, 5.886, 10.854], [-4.07, 1.962, 10.854], [-3.315, 8.502, 10.854], [-13.132, 7.194, 10.854], [-10.363, 3.27, 10.854], [-9.608, 9.811, 10.854], [-16.657, 4.578, 10.854], [-13.888, 0.654, 10.854], [-9.063, 5.232, 9.506], [-6.294, 1.308, 9.506], [-5.538, 7.848, 9.506], [-15.356, 6.54, 9.506], [-12.587, 2.616, 9.506], [-11.832, 9.156, 9.506], [-2.769, 3.924, 9.506], [-18.125, 10.465, 9.506], [-8.224, 7.848, 9.506], [-5.454, 3.924, 9.506], [-4.699, 10.465, 9.506], [-14.517, 9.156, 9.506], [-11.748, 5.232, 9.506], [-8.979, 1.308, 9.506], [-1.93, 6.54, 9.506], [-15.272, 2.616, 9.506], [-10.447, 7.194, 8.171], [-7.678, 3.27, 8.171], [-6.923, 9.811, 8.171], [-16.741, 8.502, 8.171], [-13.972, 4.578, 8.171], [-11.202, 0.654, 8.171], [-4.154, 5.886, 8.171], [-1.385, 1.962, 8.171], [-9.608, 9.811, 8.171], [-6.839, 5.886, 8.171], [-4.07, 1.962, 8.171], [-13.888, 0.654, 8.171], [-13.132, 7.194, 8.171], [-10.363, 3.27, 8.171], [-3.315, 8.502, 8.171], [-16.657, 4.578, 8.171], [-11.832, 9.156, 7.0], [-9.063, 5.232, 7.0], [-6.294, 1.308, 7.0], [-18.125, 10.465, 7.0], [-15.356, 6.54, 7.0], [-12.587, 2.616, 7.0], [-5.538, 7.848, 7.0], [-2.769, 3.924, 7.0], [-8.979, 1.308, 7.0], [-8.224, 7.848, 7.0], [-5.454, 3.924, 7.0], [-15.272, 2.616, 7.0], [-14.517, 9.156, 7.0], [-11.748, 5.232, 7.0], [-4.699, 10.465, 7.0], [-1.93, 6.54, 7.0]]}, "structure_after_dft": {"cell_A": [[-2.014, 10.465, 0.0], [-16.111, 0.0, 0.0], [0.0, 0.0, 31.013]], "symbols": ["Se", "In", "Se", "In", "Se", "Se", "In", "Se", "In", "Se", "Se", "In", "Se", "In", "Se", "Se", "In", "Se", "In", "Se", "Se", "In", "Se", "In", "Se", "Se", "In", "Se", "In", "Se", "Se", "In", "Se", "In", "Se", "Se", "In", "Se", "In", "Se", "Se", "In", "Se", "In", "Se", "Se", "In", "Se", "In", "Se", "Se", "In", "Se", "In", "Se", "Se", "In", "Se", "In", "Se", "Ru", "Ru", "Ru", "Ru", "Ru", "Ru", "Ru", "Ru", "Ru", "Ru", "Ru", "Ru", "Ru", "Ru", "Ru", "Ru", "Ru", "Ru", "Ru", "Ru", "Ru", "Ru", "Ru", "Ru", "Ru", "Ru", "Ru", "Ru", "Ru", "Ru", "Ru", "Ru", "Ru", "Ru", "Ru", "Ru", "Ru", "Ru", "Ru", "Ru", "Ru", "Ru", "Ru", "Ru", "Ru", "Ru", "Ru", "Ru", "Ru", "Ru", "Ru", "Ru", "Ru", "Ru", "Ru", "Ru", "Ru", "Ru", "Ru", "Ru", "Ru", "Ru", "Ru", "Ru", "Ru", "Ru", "Ru", "Ru", "Ru", "Ru", "Ru", "Ru", "Ru", "Ru", "Ru", "Ru", "Ru", "Ru", "Ru", "Ru", "Ru", "Ru", "Ru", "Ru", "Ru", "Ru", "Ru", "Ru", "Ru", "Ru", "Ru", "Ru", "Ru", "Ru", "Ru", "Ru", "Ru", "Ru", "Ru", "Ru", "Ru", "Ru", "Ru", "Ru", "Ru", "Ru", "Ru", "Ru", "Ru", "Ru", "Ru", "Ru"], "positions_A": [[-13.112, 8.806, 16.882], [-11.792, 10.735, 18.522], [-13.704, 10.438, 20.642], [-11.857, 8.98, 22.41], [-14.008, 7.658, 23.359], [-13.944, 12.126, 17.118], [-13.689, 14.338, 18.485], [-16.046, 14.938, 19.334], [-13.768, 12.211, 22.581], [-16.037, 11.269, 23.486], [-15.785, 14.862, 15.932], [-16.576, 17.121, 17.715], [-18.24, 18.034, 19.611], [-15.764, 15.998, 21.776], [-18.057, 14.913, 22.595], [-9.658, 9.379, 15.918], [-8.152, 10.794, 18.757], [-9.674, 10.408, 21.087], [-8.007, 9.15, 22.827], [-9.901, 7.647, 23.8], [-9.985, 12.441, 16.842], [-9.972, 14.695, 18.53], [-11.826, 13.824, 20.226], [-9.813, 12.351, 22.898], [-11.864, 11.22, 24.082], [-12.544, 16.124, 16.896], [-12.137, 18.487, 18.51], [-13.645, 17.448, 20.523], [-11.965, 15.989, 22.077], [-13.972, 14.702, 23.283], [-3.686, 9.353, 16.704], [-4.043, 11.564, 18.581], [-5.753, 10.666, 20.472], [-3.958, 9.044, 21.916], [-5.887, 7.688, 23.118], [-6.594, 10.956, 16.152], [-6.2, 13.58, 17.221], [-7.72, 13.732, 19.503], [-5.767, 12.4, 22.462], [-7.621, 11.465, 24.118], [-9.184, 15.614, 16.063], [-8.813, 18.465, 17.214], [-9.729, 17.233, 19.552], [-7.785, 16.03, 21.27], [-9.668, 14.936, 23.001], [-0.46, 8.58, 15.953], [-0.478, 11.584, 17.039], [-1.635, 11.146, 19.67], [0.357, 9.07, 21.945], [-1.802, 7.835, 22.892], [-3.464, 12.488, 15.867], [-2.691, 15.183, 16.485], [-3.957, 14.61, 18.833], [-1.748, 12.423, 21.954], [-3.62, 11.275, 23.436], [-6.144, 16.403, 15.933], [-4.248, 17.603, 17.841], [-6.038, 17.686, 19.846], [-3.824, 16.249, 21.112], [-5.724, 14.962, 22.646], [-5.374, 7.854, 14.878], [-2.76, 3.877, 14.839], [0.064, -0.14, 14.981], [-11.83, 9.117, 14.814], [-9.164, 5.185, 14.799], [-6.421, 1.354, 14.877], [-15.238, 6.42, 14.99], [-12.491, 2.499, 14.827], [-4.652, 10.518, 14.783], [-1.907, 6.569, 14.884], [-15.3, 2.63, 14.904], [-9.148, 1.453, 14.823], [-8.209, 7.851, 14.786], [-5.441, 3.958, 14.838], [-14.466, 9.122, 14.823], [-11.757, 5.261, 14.784], [-6.925, 9.829, 13.559], [-4.156, 5.939, 13.471], [-1.403, 2.018, 13.433], [-11.2, 0.628, 13.498], [-10.475, 7.206, 13.512], [-7.735, 3.323, 13.505], [-16.731, 8.518, 13.477], [-13.969, 4.557, 13.47], [-4.107, 1.931, 13.53], [-3.266, 8.494, 13.498], [-16.637, 4.592, 13.531], [-10.384, 3.258, 13.501], [-9.602, 9.764, 13.495], [-6.831, 5.886, 13.539], [-13.858, 0.628, 13.57], [-13.131, 7.168, 13.512], [-6.294, 1.308, 12.216], [-5.538, 7.848, 12.216], [-2.769, 3.924, 12.216], [-12.587, 2.616, 12.216], [-11.832, 9.156, 12.216], [-9.063, 5.232, 12.216], [-18.125, 10.465, 12.216], [-15.356, 6.54, 12.216], [-5.454, 3.924, 12.216], [-4.699, 10.465, 12.216], [-1.93, 6.54, 12.216], [-11.748, 5.232, 12.216], [-8.979, 1.308, 12.216], [-8.224, 7.848, 12.216], [-15.272, 2.616, 12.216], [-14.517, 9.156, 12.216], [-7.678, 3.27, 10.887], [-6.923, 9.811, 10.887], [-4.154, 5.886, 10.887], [-13.972, 4.578, 10.887], [-11.202, 0.654, 10.887], [-10.447, 7.194, 10.887], [-1.385, 1.962, 10.887], [-16.741, 8.502, 10.887], [-6.839, 5.886, 10.887], [-4.07, 1.962, 10.887], [-3.315, 8.502, 10.887], [-13.132, 7.194, 10.887], [-10.363, 3.27, 10.887], [-9.608, 9.811, 10.887], [-16.657, 4.578, 10.887], [-13.888, 0.654, 10.887], [-9.063, 5.232, 9.549], [-6.294, 1.308, 9.549], [-5.538, 7.848, 9.549], [-15.356, 6.54, 9.549], [-12.587, 2.616, 9.549], [-11.832, 9.156, 9.549], [-2.769, 3.924, 9.549], [-18.125, 10.465, 9.549], [-8.224, 7.848, 9.549], [-5.454, 3.924, 9.549], [-4.699, 10.465, 9.549], [-14.517, 9.156, 9.549], [-11.748, 5.232, 9.549], [-8.979, 1.308, 9.549], [-1.93, 6.54, 9.549], [-15.272, 2.616, 9.549], [-10.447, 7.194, 8.218], [-7.678, 3.27, 8.218], [-6.923, 9.811, 8.218], [-16.741, 8.502, 8.218], [-13.972, 4.578, 8.218], [-11.202, 0.654, 8.218], [-4.154, 5.886, 8.218], [-1.385, 1.962, 8.218], [-9.608, 9.811, 8.218], [-6.839, 5.886, 8.218], [-4.07, 1.962, 8.218], [-13.888, 0.654, 8.218], [-13.132, 7.194, 8.218], [-10.363, 3.27, 8.218], [-3.315, 8.502, 8.218], [-16.657, 4.578, 8.218], [-11.832, 9.156, 7.022], [-9.063, 5.232, 7.022], [-6.294, 1.308, 7.022], [-18.125, 10.465, 7.022], [-15.356, 6.54, 7.022], [-12.587, 2.616, 7.022], [-5.538, 7.848, 7.022], [-2.769, 3.924, 7.022], [-8.979, 1.308, 7.022], [-8.224, 7.848, 7.022], [-5.454, 3.924, 7.022], [-15.272, 2.616, 7.022], [-14.517, 9.156, 7.022], [-11.748, 5.232, 7.022], [-4.699, 10.465, 7.022], [-1.93, 6.54, 7.022]]}}], "notes_on_the_results": {"notes": ["in the first cell, the atoms of the sheet's lowest plane lie from 1.00 to 2.11 Å over the contact's top plane, and the barriers are means over places that differ by up to 0.56 eV", "in the second cell, the atoms of the sheet's lowest plane lie from 1.01 to 2.27 Å over the contact's top plane, and the barriers are means over places that differ by up to 0.38 eV", "the sheet is polar, so its ionisation energy and affinity are those of the side that faces the contact; on the free sheet's far side the vacuum level differs from that side's by +1.36 eV, in r²SCAN", "in the slab's own method the sheet's conduction edge lies at +0.04 eV from the Fermi level, so with 0.1 eV of smearing electrons enter that band and hold the Fermi level there; the electron barrier uses HSE06's edge with its spin–orbit shift, which lies at +0.17 eV from that one", "a bond in the sheet has changed by over 10%, so the barriers only say where the free sheet's edges would lie"]}, "run_times": ["starting structure from the learned potential PET-MAD, 2 runs (156 to 172 atoms): 195 to 277 s each on 16 vCPUs (AMD EPYC).", "r²SCAN+rVV10 relaxation in our DFT code, 5 runs (156 to 172 atoms): 5,368 to 5,911 s each on 60 vCPUs (AMD EPYC, Intel Xeon).", "r²SCAN+rVV10 single point in our DFT code, 2 runs (156 to 172 atoms): 401 to 498 s each on 60 vCPUs (Intel Xeon).", "r²SCAN+rVV10 single points on the whole and its two parts in our DFT code, 2 runs (156 to 172 atoms): 439 to 464 s each on 60 vCPUs (AMD EPYC, Intel Xeon)."]}